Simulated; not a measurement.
{"formula": "TbH3", "space_group": "P-3c1", "property": "lattice thermal conductivity", "of": {"temperature_K": 300}, "method": {"name": "harmonic phonons by finite displacements in r²SCAN", "program": "Our DFT code for the forces and phonopy 4.13 for the interpolation, with our own scripts for the force constants and sums", "known_error": "In our tests of r²SCAN, 11 of 136 crystals with a measured structure had an imaginary mode, and in 7 crystals whose lowest mode was at 20i to 73i cm⁻¹, VASP's lay within 9 cm⁻¹ of it."}, "notes": ["The electrons are smeared by 0.15 eV, which weakens any anomaly that comes from the Fermi surface.", "In a metal an imaginary mode can depend on the functional: in our test on a compound without moments, one of about 70i cm⁻¹ in r²SCAN was a real 75 in PBEsol.", "The k-points can move a metal's low modes far: in our tests a denser mesh raised one by half in one metal, and made a large imaginary one real in another.", "Our tests of these vibrations against measurement had no crystal with a partly filled 4f shell in the core.", "The remaining notes are on the crystal's structure and ground state.", "Tb is calculated as trivalent, with its 4f electrons held in the core, so their moment and levels are left out. Its PAW file is pslibrary's, regenerated with an added f projector that was set by agreement with VASP."], "caution": "Some of these results are doubtful; see the notes after them.", "structure": {"cell": {"a": 6.362, "c": 6.635}, "sites": [["Tb", "6f", 0.3372, 0, 0.25], ["H", "2a", 0, 0, 0.25], ["H", "4d", "1/3", "2/3", 0.1869], ["H", "12g", 0.0309, 0.352, 0.9087]], "relaxed_in": "r²SCAN", "starting_structure": "a calculated one from the Materials Project"}, "values": {"conductivity_W_per_m_K": null}, "ground_state": {"method": "r²SCAN", "program": "our DFT code", "energy_above_hull_meV_per_atom": 0, "magnetic_order_without_4f_moments": "none"}, "notes_on_the_results": {"notes": ["No conductivity was calculated, since the Boltzmann equation needs every phonon to be real.", "There are imaginary modes at 2 of the 4 wavevectors that were calculated. The lowest calculated mode is 194i cm⁻¹ at Γ. It has 64% of its kinetic energy on H and 36% on Tb, and moves the atoms mostly perpendicular to c. H moves furthest. So the crystal, as calculated, would distort at 0 K, unless zero-point motion prevents it. Heat can make such a structure stable, which harmonic phonons can't show.", "The remaining notes are on the crystal's structure and ground state.", "The ground state's bands, in r²SCAN, touch or overlap only slightly, and that functional can close a real gap."]}, "run_times": {"this_property": ["Our DFT code, r²SCAN single point (24 atoms, 6×6×6 k-mesh): 19 s on 4 vCPUs (AMD EPYC).", "Our DFT code, r²SCAN single point, 78 runs: from 11 s (24 atoms, 8×8×8 k-mesh) to 91 s (48 atoms, 256 k-points) on 16 vCPUs (AMD EPYC), summing to 46 min.", "phonopy, phonon spectrum and thermal properties from given force constants (24 atoms): 3 s on 4 vCPUs (Intel Xeon).", "phonopy, phonon density of states from given force constants (24 atoms): 2 s on 4 vCPUs (Intel Xeon).", "Together these used 12 vCPU-hours."]}}